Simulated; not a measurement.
{"formula": "Ba2BiSbO6", "space_group": "C2/m", "property": "elastic stiffness", "method": {"name": "r²SCAN, from the stresses under small strains with the atoms relaxed, at 0 K", "program": "dft", "known_error": "In our tests of r²SCAN on semiconductors and insulators without moments, the bulk modulus was typically 6% from the measured one (167 crystals), and the shear modulus 4%, mostly too high (57)."}, "notes": ["The values leave out spin–orbit coupling.", "The remaining notes are on the crystal's structure and ground state.", "With spin–orbit coupling a gap in r²SCAN is usually too narrow, so it needn't be nearer the real one than the gap without."], "caution": "Some of these results are doubtful; see the notes after them.", "structure": {"cell": {"a": 10.465, "b": 6.041, "c": 6.094, "beta": 125.32}, "sites": [["Ba", "4i", 0.2489, 0, 0.7459], ["Bi", "2a", 0, 0, 0], ["Sb", "2d", 0, 0.5, 0.5], ["O", "4i", 0.2692, 0, 0.2141], ["O", "8j", 0.0294, 0.2666, 0.2999]], "relaxed_in": "r²SCAN", "starting_structure": "a measured one from the Crystallography Open Database"}, "values": {"bulk_modulus_GPa": null, "shear_modulus_GPa": null, "young_modulus_GPa": null, "poisson_ratio": null, "elastically_stable": null, "elastic_constants_GPa": null, "density_g_per_cm3": 7.41}, "ground_state": {"method": "r²SCAN", "program": "dft", "energy_above_hull_meV_per_atom": 0, "magnetic_order": "none"}, "notes_on_the_results": {"notes": ["A strain of about 1% moves atoms by up to 0.22 Å, too far for the stresses to be taken as linear in it, so there are no reliable elastic constants. The crystal is very soft along that motion, or unstable. Atoms of the site O2, counting that element's sites in the structure's order, move furthest, one of them roughly along [110], under the strain ε₅ = +1.5%, ε₆ = −1.5% (x along a and y in the plane of a and b).", "A linear fit to the stresses all the same gives, in GPa, C₁₁ = 223, C₁₂ = 77.8, C₁₃ = 96.7, C₂₂ = 201, C₂₃ = 109, C₃₃ = 210, C₄₄ = 27.9, C₅₅ = 62.3, C₆₆ = 30.4, C₁₅ = 0.0, C₂₅ = −12.4, C₃₅ = −0.9, C₄₆ = −4.6 (atoms relaxed under strains of about 1%, x along a and y in the plane of a and b). Hill's mean of those gives a bulk modulus of 133 GPa and a shear modulus of 44.1 GPa. These numbers may be far off, and don't count as results.", "The remaining notes are on the crystal's structure and ground state.", "Without spin–orbit coupling, a wide gap in r²SCAN of an oxide of Bi is typically within about 10% of the measured edge of absorption."]}, "run_times": {"this_property": ["r²SCAN relaxation in a fixed cell for the elastic constants, 8 runs (10 atoms, 5×5×5 k-mesh): from 9 s (3 steps) to 23 s (7 steps) on 16 vCPUs (AMD EPYC), summing to 1.9 min."]}}